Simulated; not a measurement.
{"step": "CHNH* → HCN* + H*", "face": "hexagonal MoSi₂(10-11)", "about": "Part of a network of reactions for the thermal atomic layer deposition of MoSi2 on itself. The slab was cut from the crystal at rev-vdW-DF2's lattice (a = 4.612, c = 6.600 Å), and is 6.8 Å thick, with its lowest 45% of atoms held and Si outermost. In rev-vdW-DF2 it had the lowest surface energy, by only 0.7%, of 24 endings of 6 low-index faces that aren't polar, each in its smallest cell, at chemical potentials midway between those of the film's equilibria with its two neighbouring solids. In rev-vdW-DF2's tests of this slab with Cl, CO and an adatom, a finer k-mesh than the energies' moved an energy of adsorption by up to 0.02 eV (1.5%), a wider cell (where the site was the same) by 0.02 eV (1.3%), and more held layers by 0.03 eV (2.0%), where the percentages are of those energies' mean size. The solid MoSi2 of a cycle's reactions is the usual form, against which this one's static energy is +0.028 eV an atom in rev-vdW-DF2. The film is taken to be this form of the crystal, though it may grow in another, or be amorphous.", "method": "Plane-wave PAW DFT in our DFT code. rev-vdW-DF2 made the structures and vibrations, from starts that learned potentials proposed, and r²SCAN+rVV10, optB88-vdW and RPBE are single points on those structures. optB88-vdW is close kin to rev-vdW-DF2, so their agreement shows little, and RPBE has no dispersion, so it binds large fragments too weakly. A star marks what is adsorbed. Each fragment is alone in its cell on a clean face, where a film that grows is crowded and rough. Energies are electronic, with no zero-point energy unless they say so. The slab is Mo18Si42, with its lowest 27 atoms held, in a cell of 1.07 nm² by 22.5 Å, with a dipole correction. Its k-mesh is 2×2 shifted for structures and 3×3 for energies, which are extrapolated from a Gaussian smearing of 0.2 eV. Each energy had a search for lower electronic states. rev-vdW-DF2's also tested for a magnet, and the other methods have spin only where it found one. Wavenumbers are with the slab held still, so by the reduced mass the stretch of a bond to one of its atoms is too low, by up to about half where that atom is much the lighter. Reactants and products are each at their lowest found, and apart, from runs that aren't among those timed here. Atoms count as bonded within 1.22 times the sum of their covalent radii plus 0.1 Å, and hollows of different stacking aren't told apart.", "search": "The learned potential PET-MAD began 18 scans and 40 guesses with the bonds half made, and refined the lowest, which it also tried at 24 other places. Another learned potential climbed from 32 copies of the lowest tops. DFT tried 3 of the lowest paths, and a lower one may exist. Moves between sites and conformers are taken to be faster than the step. One calculator jumped between all these structures, which is the likely cause of any warning on its trajectory's energy.", "known_errors": ["Against 15 barriers of small molecules on Ru, Rh, Ir and NiAl, derived from measurements (three are those of functionals that match molecular beams, one of them RPBE), the mean absolute error was 0.41 eV (46% of the mean size) in rev-vdW-DF2, 0.50 (55%) in r²SCAN+rVV10, 0.35 (39%) in optB88-vdW and 0.16 (18%) in RPBE. On average rev-vdW-DF2 put the 7 from the gas 0.56 eV (77%) too low, the 5 splittings on the surface 0.29 eV (31%) too low and the 3 recombinations 0.28 eV (22%) too high. In rev-vdW-DF2, 29 differences between them of over 0.2 eV (0.87 on average) were 58% off, and 86% had the right sign. So rev-vdW-DF2 missed our pass mark (0.2 eV and 25%, with differences under 50% off and 85% right in sign). RPBE met it. Trends between faces are barely tested. No measured case had a halogen, a precursor or a large ligand, or was on Mo or a silicide.", "A random 162 steps were searched again on PET-MAD alone, about three times as hard and from another seed. In rev-vdW-DF2 its top was over 0.1 eV lower (about 14% of a typical barrier) in 24, and that much higher in 11. Only 10 of the lower ones were converged saddles that lead to the products, and those were at most 0.5 eV lower.", "As a test of the program alone, VASP made r²SCAN+rVV10 single points on the same structures for 1099 steps of smaller fragments without spin. Its barriers differed from our DFT code's by a mean 0.004 eV (0.6% of their mean size), and by at most 0.03."], "outcome": "The top is a saddle that was converged on DFT's forces, with a negative curvature along its mode. DFT relaxations from its two sides gave the structures before and after it. Those could stop at 0.05 eV/Å, so either may be a shelf and no true minimum.", "top_above_the_reactants_eV": {"rev-vdW-DF2": 1.27, "r²SCAN+rVV10": 1.27, "optB88-vdW": 1.34, "RPBE": 1.21, "range": "0.13 eV, 10% of their mean size (0.07 eV without RPBE)"}, "reaction_energy_eV": {"rev-vdW-DF2": 0.03, "r²SCAN+rVV10": -0.07, "optB88-vdW": 0.01, "RPBE": 0.17, "range": "0.24 eV, of values near zero (0.10 eV without RPBE)", "signs": "differ, but only by RPBE's"}, "rates": {"about": "By transition-state theory, at kT/h over the highest in free energy of the top and the two sides, with no tunnelling, diffusion or count of equivalent paths. Where two fragments meet, a constant is per site, and is to be multiplied by both coverages. The adsorbate's atoms vibrate harmonically on a rigid slab, with imaginary modes and those under 50 cm⁻¹ raised to that, which understates the entropy of what is loosely bound.", "°C": [200, 300, 400], "forward": {"rev-vdW-DF2_zero_point_change_to_the_top_eV": -0.18, "rev-vdW-DF2_prefactor_over_the_top_at_300_°C_per_s": "1.0e+13", "log10_rate_constant_per_s": {"rev-vdW-DF2": [1.3, 3.4, 4.9], "r²SCAN+rVV10": [1.3, 3.4, 4.9], "optB88-vdW": [0.6, 2.8, 4.4], "RPBE": [2.0, 4.0, 5.4], "range": [1.4, 1.2, 1.0], "range_without_RPBE": [0.7, 0.6, 0.5]}}, "backward": {"rev-vdW-DF2_zero_point_change_to_the_top_eV": -0.06, "rev-vdW-DF2_prefactor_over_the_top_at_300_°C_per_s": "1.2e+13", "log10_rate_constant_per_s": {"rev-vdW-DF2": [0.4, 2.7, 4.3], "r²SCAN+rVV10": [-0.6, 1.9, 3.6], "optB88-vdW": [-0.4, 2.0, 3.7], "RPBE": [2.6, 4.5, 5.8], "range": [3.2, 2.6, 2.2], "range_without_RPBE": [1.0, 0.8, 0.7]}}}, "in_rev-vdW-DF2": {"apart": {"CHNH*": "C to 1 Mo and 1 Si; N to 1 Mo and 1 Si", "HCN*": "C to 1 Mo and 1 Si; N to 1 Mo and 2 Si", "H*": "H to 1 Mo and 1 Si"}, "along_the_path": {"before": {"eV_against_the_top_on_the_structures_mesh": -1.1, "parting_N3–H4_Å": 1.02, "bonded": "C to 1 Mo and 1 Si; N to 1 Mo and 1 Si"}, "top": {"eV_against_the_top_on_the_structures_mesh": 0.0, "parting_N3–H4_Å": 1.49, "bonded": "C to 1 Mo and 1 Si; N to 1 Mo and 1 Si; H to 1 Mo"}, "after": {"eV_against_the_top_on_the_structures_mesh": -0.27, "parting_N3–H4_Å": 2.15, "bonded": "C to 1 Mo and 1 Si; N to 1 Mo and 1 Si; H to 1 Mo and 1 Si"}}, "at_the_top": {"bonds_to_the_slab_Å": {"C1–Si(s)": [1.87], "C1–Mo(s)": [2.32], "N3–Si(s)": [1.78], "N3–Mo(s)": [2.25], "H4–Mo(s)": [1.87]}, "own_bonds_Å": {"C1–H2": 1.1, "C1–N3": 1.36}, "bader_charge_e": -1.75, "bader_charges_e": {"C1": -0.35, "H2": 0.06, "N3": -1.45, "H4": -0.01}, "work_function_eV": {"clean": 5.07, "with_it": 4.9}, "d_band_centre_of_the_bonded_atoms_when_clean_eV": -0.1, "largest_move_of_a_slab_atom_Å": 0.41, "wavenumbers_cm-1": "1130i 333 376 418 515 587 730 762 1212 1231 1393 2978", "structure_Å": "C1 0.00 0.00 0.75; H2 -0.34 -0.77 1.46; N3 -0.62 1.21 0.78; H4 -2.05 1.13 0.36; Mo(s) -1.33 0.27 -1.13; Si(s) 1.28 -0.45 -0.53; Si(s) -0.11 2.79 0.14"}}, "run_times": ["a search for a fragment's poses with the learned potential PET-MAD (64 atoms): 224 s on 16 vCPUs (Intel Xeon).", "a search for a step's saddles with the learned potential PET-MAD (64 atoms): 456 s on 16 vCPUs (Intel Xeon).", "rev-vdW-DF2 search for a saddle and its ends in our DFT code, with the learned potential PET-MAD choosing the steps (64 atoms): 401 s on 16 vCPUs (AMD EPYC).", "rev-vdW-DF2 relaxation of a slab in our DFT code (60 atoms): 35 s on 16 vCPUs (Intel Xeon).", "rev-vdW-DF2 single point on a slab in our DFT code, with a search for lower electronic states, 3 runs (60 to 64 atoms): 17 to 216 s each on 16 vCPUs (AMD EPYC).", "r²SCAN+rVV10 single point on a slab in our DFT code, with a search for lower electronic states, 2 runs (60 to 64 atoms): 61 to 91 s each on 16 vCPUs (AMD EPYC).", "optB88-vdW single point on a slab in our DFT code, with a search for lower electronic states, 2 runs (60 to 64 atoms): 39 to 101 s each on 16 vCPUs (AMD EPYC, Intel Xeon).", "RPBE single point on a slab in our DFT code, with a search for lower electronic states, 2 runs (60 to 64 atoms): 34 to 114 s each on 16 vCPUs (Intel Xeon).", "searches for saddles and their ends with a learned potential, and not DFT (64 atoms): 18 s on one shared H100.", "rev-vdW-DF2 force constants of an adsorbate by finite differences in our DFT code (64 atoms): 420 s on 16 vCPUs (Intel Xeon)."]}